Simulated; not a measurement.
{"fragment": "CN", "formula": "CN", "covered_by": "Si*, 24 in the cell, or 17.7 a nm²", "face": "Mo₃Si(110)", "about": "Part of a network of reactions for the thermal atomic layer deposition of Mo3Si on itself. The slab was cut from the crystal at rev-vdW-DF2's lattice (a = 4.891 Å), and is 6.7 Å thick, with its lowest 44% of atoms held and Si outermost. In rev-vdW-DF2 it had the lowest surface energy of 15 endings of 5 low-index faces that aren't polar, each in its smallest cell, at chemical potentials midway between those of the film's equilibria with its two neighbouring solids. In rev-vdW-DF2's tests of this slab with Cl, CO and an adatom, a finer k-mesh than the energies' moved an energy of adsorption by up to 0.008 eV (0.5%), a wider cell (where the site was the same) by 0.005 eV (0.3%), and more held layers by 0.05 eV (3.1%), where the percentages are of those energies' mean size.", "method": "Plane-wave PAW DFT in our DFT code. rev-vdW-DF2 made the structures and vibrations, from starts that learned potentials proposed, and r²SCAN+rVV10, optB88-vdW and RPBE are single points on those structures. optB88-vdW is close kin to rev-vdW-DF2, so their agreement shows little. RPBE has no dispersion, so it binds large fragments too weakly, to the slab and to each other. A star marks what is adsorbed. Energies are electronic, with no zero-point energy unless they say so. PET-MAD ran with D3 dispersion. The slab is Mo48Si24, with its lowest 32 atoms held, in a cell of 1.35 nm² by 25 Å, with a dipole correction. Its k-mesh is 2×2 shifted for structures and 3×3 shifted for energies, which are extrapolated from a Gaussian smearing of 0.2 eV. Each energy had a search for lower electronic states. rev-vdW-DF2's also tested for a magnet, and the other methods have spin only where it found one. In a bond or a structure the slab's atoms are marked (s) and the layer's (l), and z is from the slab's highest atom under the layer alone. Atoms count as bonded within 1.22 times the sum of their covalent radii plus 0.1 Å, and hollows of different stacking aren't told apart. Wavenumbers are with the slab held still, so by the reduced mass the stretch of a bond to one of its atoms is too low, by up to about half where that atom is much the lighter. The layer is held still too, so the stretch of a heavy atom's bond to one of its light atoms can be several times too low. The layer serves as the surface. Its atoms stay near their places in the lowest arrangement found in which all touch the slab, and none of the slab's moves by over about 1.8 Å. Each energy is taken against that layer alone. Whatever the equation names is added to the whole layer. Whether such a layer would form, or last at a process's temperature, isn't tested here.", "the_layer_alone_in_rev-vdW-DF2": {"copies_by_their_bonds": {"Si to 1 Si": 7, "Si to 3 Mo and 2 Si": 5, "Si to 2 Mo and 2 Si": 4, "Si to 1 Mo": 3, "Si to 2 Mo and 1 Si": 2, "Si to 3 Mo and 1 Si": 2, "Si to 3 Mo and 3 Si": 1}, "contacts_of_bonding_length_between_copies": {"Si–Si": 40}}, "known_errors": ["Against 9 binding energies of H, O and small molecules on Ru, Rh and Ir, derived from measurements, the mean absolute error was 0.33 eV (29% of the mean size) in rev-vdW-DF2, 0.49 (43%) in r²SCAN+rVV10, 0.33 (29%) in optB88-vdW and 0.29 (25%) in RPBE. In rev-vdW-DF2, all of them were too strong. RPBE's error is mostly that of NH₃ and two alkanes, which it binds too weakly or not at all. In rev-vdW-DF2, 7 differences between them of over 0.2 eV (0.61 on average) were 25% off, and 100% had the right sign. So rev-vdW-DF2 missed our pass mark (0.2 eV and 25%, with differences under 50% off and 85% right in sign). Trends between faces are barely tested. No measured case had a halogen, a precursor or a large ligand, or was on Mo or a compound.", "That check is of clean faces. Among spectators only two values were checked, water's binding among O on Ru and CO's barrier to burning among O on Rh (with 0.44 of a layer, against the measured 0.5), and the mean absolute error was 0.18 eV (20% of the mean size) in rev-vdW-DF2, 0.33 (37%) in r²SCAN+rVV10, 0.18 (21%) in optB88-vdW and 0.27 (30%) in RPBE. These are too few for a pass.", "A lower arrangement may exist. A fragment that is no step's reactant has seldom had such a start.", "Of 161 random states and tops on covered faces, a search twice as long from another seed found one lower by over 0.1 eV for 29 (18%), by 1.12 eV at most, and only a higher one for 25. It found one for 1 of the 2 that had none.", "In 14 random cases with no spin in the narrower cells, VASP's r²SCAN+rVV10 gave the saddles' heights over their two ends within 0.008 eV of this program's on average (1.0% of their mean size), and 0.04 eV at worst."], "search": "The learned potential PET-MAD relaxed 40 starts, and then 16 changes to the lowest. Another learned potential relaxed the lowest again, with more starts. DFT relaxed 5 of the proposed structures.", "reaction": "CH4(g) + NH3(g) → CN* + 3.5 H2(g)", "its_energy_eV": {"covered": {"rev-vdW-DF2": 2.65, "r²SCAN+rVV10": 3.18, "optB88-vdW": 2.4, "RPBE": 3.51, "range": "1.11 eV, 38% of their mean size (0.78 eV without RPBE)", "signs": "agree"}, "clean": {"rev-vdW-DF2": 2.5, "r²SCAN+rVV10": 2.87, "optB88-vdW": 2.47, "RPBE": 3.09}}, "rise_from_the_clean_face_eV": {"rev-vdW-DF2": 0.15, "r²SCAN+rVV10": 0.31, "optB88-vdW": -0.07, "RPBE": 0.43, "range": "0.50 eV, 208% of their mean size (0.38 eV without RPBE)", "signs": "differ"}, "in_rev-vdW-DF2": {"bonded": "C to 3 Si; N to 2 Si", "bonded_on_the_clean_face": "C to 2 Mo and 1 Si; N to 1 Mo and 1 Si", "bonds_to_the_slab_Å": {"C1–Si(l)": [1.93, 1.97, 1.98], "N2–Si(l)": [1.83, 1.83]}, "own_bonds_Å": {"C1–N2": 1.42}, "bader_charge_e": -3.05, "bader_charges_e": {"C1": -1.35, "N2": -1.71}, "work_function_eV": {"the_layer_alone": 4.65, "with_it": 4.6}, "wavenumbers_cm-1": "373 450 508 530 674 974", "structure_Å": "C1 0.00 0.00 2.61; N2 -0.20 1.37 2.94; Si(l) 1.83 -0.75 2.62; Si(l) -0.17 -0.01 0.64; Si(l) -1.40 -1.32 2.48; Si(l) 0.89 2.45 1.95; Si(l) -1.76 2.28 2.61"}, "doubts": ["Some of these results are doubtful; see the notes after them."], "notes_on_the_results": {"doubts": ["CN* moves distant atoms of the slab or the layer by up to 0.45 Å, so its energy may include a change of the face itself."]}, "run_times": ["a search for a fragment's layers with the learned potential PET-MAD (104 atoms): 2,033 s on 16 vCPUs (AMD EPYC).", "anneals by molecular dynamics, and relaxations with a learned potential, and not DFT (96 atoms): 96 s on one shared H100.", "relaxations with a learned potential, and not DFT, 2 runs (96 to 98 atoms): 3 to 5 s each on one shared H100.", "rev-vdW-DF2 relaxation of a slab in our DFT code, 10 runs (96 to 98 atoms): 106 to 292 s each on 16 vCPUs (AMD EPYC, Intel Xeon).", "rev-vdW-DF2 single point on a slab in our DFT code, with a search for lower electronic states, 5 runs (96 to 98 atoms): 51 to 782 s each on 16 vCPUs (AMD EPYC, Intel Xeon).", "a search for a fragment's poses with the learned potential PET-MAD (98 atoms): 237 s on 16 vCPUs (AMD EPYC).", "r²SCAN+rVV10 single point on a slab in our DFT code, with a search for lower electronic states, 2 runs (96 to 98 atoms): 280 to 544 s each on 16 vCPUs (AMD EPYC, Intel Xeon).", "optB88-vdW single point on a slab in our DFT code, with a search for lower electronic states, 2 runs (96 to 98 atoms): 88 to 227 s each on 16 vCPUs (AMD EPYC, Intel Xeon).", "RPBE single point on a slab in our DFT code, with a search for lower electronic states, 2 runs (96 to 98 atoms): 41 to 63 s each on 16 vCPUs (AMD EPYC, Intel Xeon).", "rev-vdW-DF2 force constants of an adsorbate by finite differences in our DFT code (98 atoms): 237 s on 16 vCPUs (AMD EPYC)."]}